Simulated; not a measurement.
{"formula": "Ba2Co2ClF7", "space_group": "P2_1/m", "property": "band gap and magnetic moments under pressure", "method": {"name": "r²SCAN+U (U = 2.3 eV on Co), from cells of slightly less and more volume with the shape and atoms relaxed, at 0 K", "program": "dft", "known_error": "In our tests of r²SCAN on nine mostly stiff crystals without moments, the gap's dE/d ln V was on average 1.0 eV from the measured one and its dE/dP 7 meV per GPa, though a soft crystal's error per GPa can be many times that, and those tests say nothing of a magnet's slopes."}, "notes": ["The remaining notes are on the crystal's structure and ground state.", "In our tests on five chlorides and bromides, the gap in r²SCAN with a U was up to 1.5 eV too narrow. We have tested no fluoride, whose gap may be several eV too narrow.", "r²SCAN+U can choose the wrong magnetic order, or give one to a crystal that really has none."], "structure": {"cell": {"a": 7.666, "b": 5.815, "c": 8.943, "beta": 106.96}, "sites": [["Ba", "2e", 0.1662, 0.25, 0.4109], ["Ba", "2e", 0.204, 0.25, 0.9275], ["Co", "2e", 0.6725, 0.25, 0.2664], ["Co", "2e", 0.6859, 0.25, 0.8266], ["Cl", "2e", 0.6212, 0.25, 0.5318], ["F", "2e", 0.7537, 0.25, 0.0672], ["F", "4f", 0.126, 0.5055, 0.159], ["F", "4f", 0.1396, 0.4997, 0.6545], ["F", "4f", 0.4927, 0.0023, 0.1669]], "relaxed_in": "r²SCAN+U (U = 2.3 eV on Co)", "starting_structure": "a measured one from the Crystallography Open Database"}, "values": {"gap_slope_with_pressure_meV_per_GPa": -22.2, "gap_slope_with_log_volume_eV": 1.4, "least_direct_gap_slope_with_log_volume_eV": 1.04, "log_moment_slope_with_log_volume": 0.02, "hydrostatic_bulk_modulus_GPa": 63.2}, "ground_state": {"method": "r²SCAN+U", "program": "dft", "energy_above_hull_meV_per_atom": 0, "band_gap_eV": 3.77, "magnetic_order": "ferrimagnetic"}, "notes_on_the_results": {"notes": ["With 2% less and more volume (steps of 0.02 in ln V), and the shape and atoms relaxed, in the same magnetic order, the pressure changes by +1.32 and −1.21 GPa, which is a bulk modulus of 63.2 GPa. Each 1% of volume changes a by 0.47%, b by 0.23% and c by 0.31%, and the angles too.", "The r²SCAN+U gap changes by −29 meV when squeezed and by +27 meV when stretched, so dE/d ln V is 1.40 eV and dE/dP is −22.2 meV per GPa.", "The least direct gap changes by −22 meV when squeezed and by +20 meV when stretched, so its dE/d ln V is 1.04 eV and its dE/dP is −16.5 meV per GPa.", "The integral of the spin density's size, which is 0.49 μB per atom, changes by −0.04% when squeezed and by +0.04% when stretched, so d ln m/d ln V is 0.02.", "The remaining notes are on the crystal's structure and ground state.", "Its opposed Co moments are equal, as in an antiferromagnet, and it counts as ferrimagnetic only because no symmetry relates their sites."]}, "run_times": {"this_property": ["r²SCAN+U relaxation in a fixed cell, 7 runs (24 atoms, 120 k-points, spin-polarised): from 47 s (3 steps) to 1.9 min (4 steps) on 16 vCPUs (AMD EPYC), summing to 11 min.", "r²SCAN+U single point with band energies, 3 runs (24 atoms, 120 k-points, spin-polarised): from 48 s (bands at 59 k-points) to 60 s (bands at 39 k-points) on 16 vCPUs (AMD EPYC), summing to 2.6 min.", "Together these used 3.5 vCPU-hours."]}}